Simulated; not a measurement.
{"series": "C on Al's site in AlAs, at each charge, as a scatterer of heat", "what_changes": "the charge", "about": "These values are gathered from the members' own records, and the series may have further members that aren't given here. A pair of members is compared in the methods that have both. The methods disagree on it if two put it in opposite orders, each by more than any stated margin, and it's otherwise too close to tell if one is within that margin. Signs are counted likewise. A percentage is null where the mean size is within the margin. Agreement between methods doesn't show that they're right.", "quantities": [{"quantity": "the thermal resistivity that 1e20 defects per cm³ add at 300 K, in m K/kW", "methods_and_checks": ["Each value is from VASP's force constants in that method, our T-matrix for one defect, and phono3py's Boltzmann equation, with our own sum over the three lowest branches. HSE06 and PBEsol take part of their force constants from r²SCAN, so the three aren't independent. Scattering by free carriers is left out, and for dopants that give them the measured added resistivity is typically four times r²SCAN's. For other impurities r²SCAN's is typically off by a factor of 1.6, either way. Both missed our pass mark of 1.5. Defects nearly always lower the conductivity, so the tally of signs says little here."], "members": [{"member": "a charge of +1", "r²SCAN": 10.1, "HSE06": 10.6, "PBEsol": 11.1}, {"member": "a charge of 0", "r²SCAN": 9.11, "HSE06": 8.34, "PBEsol": 7.59}, {"member": "a charge of −1", "note": "It's rough in HSE06, for a reason that its own record gives.", "r²SCAN": 14.7, "HSE06": 14.6, "PBEsol": 12.0}], "agreement": {"all methods": {"on_each_member's_sign": {"agree": 3, "disagree": 0}, "on_each_pair's_order": {"agree": 3, "disagree": 0}}, "HSE06 against r²SCAN": {"on_each_member's_sign": {"agree": 3, "disagree": 0}, "on_each_pair's_order": {"agree": 3, "disagree": 0}, "mean_difference": -0.123, "mean_absolute_difference_as_percent_of_the_mean_size": 4.0, "mean_absolute_difference_in_changes_between_members_as_percent_of_their_mean_size": 22.7}, "PBEsol against r²SCAN": {"on_each_member's_sign": {"agree": 3, "disagree": 0}, "on_each_pair's_order": {"agree": 3, "disagree": 0}, "mean_difference": -1.07, "mean_absolute_difference_as_percent_of_the_mean_size": 15.4, "mean_absolute_difference_in_changes_between_members_as_percent_of_their_mean_size": 66.2}}}, {"quantity": "the fall in the conductivity, as a mean over directions, at 300 K with 1e20 defects per cm³, in per cent", "methods_and_checks": ["Each value is from VASP's force constants in that method, our T-matrix for one defect, and phono3py's Boltzmann equation, with our own sum over the three lowest branches. HSE06 and PBEsol take part of their force constants from r²SCAN, so the three aren't independent. Scattering by free carriers is left out, and for dopants that give them the measured added resistivity is typically four times r²SCAN's. For other impurities r²SCAN's is typically off by a factor of 1.6, either way. Both missed our pass mark of 1.5. Defects nearly always lower the conductivity, so the tally of signs says little here."], "members": [{"member": "a charge of +1", "r²SCAN": 50.3, "HSE06": 51.3, "PBEsol": 44.1}, {"member": "a charge of 0", "r²SCAN": 47.7, "HSE06": 45.4, "PBEsol": 34.9}, {"member": "a charge of −1", "note": "It's rough in HSE06, for a reason that its own record gives.", "r²SCAN": 59.5, "HSE06": 59.3, "PBEsol": 46.0}], "agreement": {"margin": 1.0, "all methods": {"on_each_member's_sign": {"agree": 3, "disagree": 0}, "on_each_pair's_order": {"agree": 3, "disagree": 0}}, "HSE06 against r²SCAN": {"on_each_member's_sign": {"agree": 3, "disagree": 0}, "on_each_pair's_order": {"agree": 3, "disagree": 0}, "mean_difference": -0.5, "mean_absolute_difference_as_percent_of_the_mean_size": 2.2, "mean_absolute_difference_in_changes_between_members_as_percent_of_their_mean_size": 28.0}, "PBEsol against r²SCAN": {"on_each_member's_sign": {"agree": 3, "disagree": 0}, "on_each_pair's_order": {"agree": 3, "disagree": 0}, "mean_difference": -10.8, "mean_absolute_difference_as_percent_of_the_mean_size": 20.6, "mean_absolute_difference_in_changes_between_members_as_percent_of_their_mean_size": 61.9}}}, {"quantity": "the guest's mean stiffness against being moved alone, as a change in per cent from that of the atom that it replaces", "methods_and_checks": ["Each value is from VASP's force constants in that method, our T-matrix for one defect, and phono3py's Boltzmann equation, with our own sum over the three lowest branches. HSE06 and PBEsol take part of their force constants from r²SCAN, so the three aren't independent. Scattering by free carriers is left out, and for dopants that give them the measured added resistivity is typically four times r²SCAN's. For other impurities r²SCAN's is typically off by a factor of 1.6, either way. Both missed our pass mark of 1.5."], "members": [{"member": "a charge of +1", "r²SCAN": 8.0, "HSE06": 23.0, "PBEsol": 16.0}, {"member": "a charge of 0", "r²SCAN": -20.0, "HSE06": -9.0, "PBEsol": -6.0}, {"member": "a charge of −1", "note": "It's rough in HSE06, for a reason that its own record gives.", "r²SCAN": -20.0, "HSE06": -13.0, "PBEsol": -9.0}], "agreement": {"margin": 2.0, "all methods": {"on_each_member's_sign": {"agree": 3, "disagree": 0}, "on_each_pair's_order": {"agree": 2, "disagree": 0, "too_close_to_tell": 1}}, "HSE06 against r²SCAN": {"on_each_member's_sign": {"agree": 3, "disagree": 0}, "on_each_pair's_order": {"agree": 2, "disagree": 0, "too_close_to_tell": 1}, "mean_difference": 11.0, "mean_absolute_difference_as_percent_of_the_mean_size": 68.8, "mean_absolute_difference_in_changes_between_members_as_percent_of_their_mean_size": 28.6}, "PBEsol against r²SCAN": {"on_each_member's_sign": {"agree": 3, "disagree": 0}, "on_each_pair's_order": {"agree": 2, "disagree": 0, "too_close_to_tell": 1}, "mean_difference": 11.0, "mean_absolute_difference_as_percent_of_the_mean_size": 68.8, "mean_absolute_difference_in_changes_between_members_as_percent_of_their_mean_size": 21.4}}}]}